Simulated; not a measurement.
{"formula": "RbPuO3", "space_group": "Pm-3m", "property": "magnetic ground state among collinear orders", "method": {"name": "r²SCAN+U (U = 1 eV on Pu)", "program": "dft", "known_error": "Our tests don't give its error for the magnetic order of a compound of Np or Pu, and it can choose the wrong order, or give one to a crystal that really has none."}, "notes": ["The moments are spins alone, and a site's is that within a sphere whose radius is about 0.4 of its atom's shortest bond.", "The values with spin–orbit coupling rest on a further run, with no atom moved and the spins started along c. All the others leave it out. A small change in an actinide's spin doesn't show that the coupling matters little.", "The moments on plutonium are the spins alone, without the orbital moment, which opposes the spin and is usually as large or larger. The real moments on plutonium, and their order, may be quite different, or they may vanish.", "With spin–orbit coupling a gap in r²SCAN+U is usually too narrow, so it needn't be nearer the real one than the gap without."], "caution": "Some of these results are doubtful; see the notes after them.", "values": {"magnetic_order": "antiferromagnetic", "kind_of_order_is_decided_in_this_method": true, "net_moment_μB_per_formula_unit": 0.0, "site_moments_μB": {"Pu": [2.81, -2.81]}, "with_spin_orbit": {"sizes_of_spin_moments_μB": {"Pu": 2.61}}, "without_it_on_the_same_k_points": {"sizes_of_spin_moments_μB": {"Pu": 2.81}}, "list_of_orders": [{"order": "the ground state's order (spins opposed in all of the Pu–Pu pairs at 4.30 Å)", "energy_meV_per_magnetic_atom": -47}, {"order": "spins opposed in 2/3 of the Pu–Pu pairs at 4.30 Å", "energy_meV_per_magnetic_atom": -29}, {"order": "spins opposed in 1/3 of the Pu–Pu pairs at 4.30 Å", "energy_meV_per_magnetic_atom": -13.7}, {"order": "parallel spins", "energy_meV_per_magnetic_atom": 0}]}, "structure": {"cell": {"a": 4.297}, "sites": [["Rb", "1a", 0, 0, 0], ["Pu", "1b", 0.5, 0.5, 0.5], ["O", "3c", 0, 0.5, 0.5]], "relaxed_in": "r²SCAN+U (U = 1 eV on Pu)", "starting_structure": "a calculated one from the Materials Project"}, "ground_state": {"method": "r²SCAN+U", "program": "dft", "energy_above_hull_meV_per_atom": 45}, "notes_on_the_results": {"notes": ["By their coarse meshes of k-points, the list's energies can be several meV off.", "Spins are opposed in all of the Pu–Pu pairs at 4.30 Å and in none at 6.08 Å. The spins form alternating (111) layers, 2.5 Å apart. The pairs that O bridges at over 140° are Pu–O–Pu at 4.30 Å (180°), all opposed.", "This is the lowest state found from five collinear starts. The list's distances and energies, per Pu, are from rougher runs with fewer k-points, on the structure relaxed from parallel spins. With the full k-points, and relaxed only where that promised a gain, this state lies 47 meV per Pu below parallel spins. Relaxing this order promised next to no gain, so its structure is the one to which the parallel start relaxed. The list leaves out the state without moments, which lies at +1873.", "The electrons with a U may settle in several states, and this is the lowest that a search found in this cell. A run that starts from free atoms' orbitals, with high parallel spins, ends instead in a metal. That lies 78 meV per atom above the lowest state that a search of the orbitals finds, with both on a starting guess that a learned potential had relaxed and DFT hadn't."]}}